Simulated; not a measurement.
{"formula": "AgCd3Hf3F20", "space_group": "P6_3/m", "property": "band gap", "method": {"name": "HSE06, without phonons or spin–orbit coupling", "program": "dft", "known_error": "We have no test on such magnets, and in our tests on 44 magnetic insulators of 3d metals HSE06 missed the measured gap by 0.7 eV on average."}, "notes": ["The remaining notes are on the crystal's structure and ground state.", "r²SCAN can choose the wrong magnetic order, or give one to a crystal that really has none."], "values": {"band_gap_eV": 2.85, "gap_type": "direct", "valence_top_at": "A", "conduction_bottom_at": "A", "least_direct_gap_eV": 2.85, "sizes_of_the_largest_moments_within_atomic_spheres_μB": {"Ag": 0.6}}, "structure": {"cell": {"a": 10.542, "c": 8.369}, "sites": [["Ag", "2a", 0, 0, 0.25], ["Cd", "6h", 0.1636, 0.4335, 0.25], ["Hf", "6h", 0.4154, 0.2778, 0.25], ["F", "2b", 0, 0, 0], ["F", "2c", "1/3", "2/3", 0.25], ["F", "6h", 0.0346, 0.7997, 0.25], ["F", "6h", 0.0592, 0.5859, 0.25], ["F", "6h", 0.2806, 0.0559, 0.25], ["F", "6h", 0.5504, 0.1843, 0.25], ["F", "12i", 0.1445, 0.4248, 0.5126]], "relaxed_in": "r²SCAN", "starting_structure": "a measured one from the Crystallography Open Database"}, "ground_state": {"method": "r²SCAN", "program": "dft", "energy_above_hull_meV_per_atom": 4, "band_gap_eV": 0.95, "magnetic_order": "antiferromagnetic"}, "run_times": {"this_property": ["HSE06 single point with band energies (54 atoms, 2×2×2 k-mesh, bands at 2 k-points, spin-polarised): 3.6 min on 32 vCPUs (Intel Xeon)."]}}